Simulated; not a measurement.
{"formula": "Y4Sb3S", "space_group": "Cmmm", "property": "optical response and colour of a metal", "method": {"name": "r²SCAN+rVV10", "program": "dft", "known_error": "In our tests on 21 metals, its reflectance near 633 nm missed the measured one by 4 percentage points in the median, but by 19 to 28 in copper, TiN and AuAl₂, and in an earlier test by 38 in VN."}, "notes": ["The spectrum is that of independent particles, without local fields or spin–orbit coupling. The free electrons' damping isn't calculated, but taken as 0.1 eV. The transitions between bands are smeared by 0.1 eV, and their lifetimes, which would smooth peaks and dips, are left out.", "A reflectance is a flat surface's at normal incidence, and the colour is that of its mirror reflection in daylight. They and ε are means over polarisations. The film is free-standing and has that mean ε, and the sunlight is AM1.5G. The sphere is far smaller than the wavelength, and a value for a range is a mean over photon energy.", "The lowest plasmon is taken as the first energy at which ε₁ rises through zero with an ε₂ under 2, or under 5 if that zero is sharp. The strongest peak of energy loss can lie far higher."], "structure": {"cell": {"a": 8.532, "b": 12.066, "c": 4.265}, "sites": [["Y", "4g", 0.2403, 0, 0], ["Y", "4j", 0, 0.2441, 0.5], ["Sb", "2c", 0.5, 0, 0.5], ["Sb", "4e", 0.25, 0.25, 0], ["S", "2d", 0, 0, 0.5]], "relaxed_in": "r²SCAN+rVV10", "starting_structure": "a calculated one from the Alexandria database"}, "values": {"unscreened_plasma_energy_of_free_electrons_eV": 3.59, "least_unscreened_plasma_energy_over_polarisations_eV": 3.52, "polarisation_of_plasmon_and_onset": "none, as they are those of the mean ε", "lowest_plasmon_eV": 0.94, "interband_onset_eV": null, "width_of_clear_window_above_plasmon_eV": 0.0, "reflectance_percent": {"450 nm": 36, "550 nm": 36, "633 nm": 35, "650 nm": 35}, "permittivity_at_633_nm": {"ε1": 8.9, "ε2": 9.2}, "interband_ε2": {"0.5 eV": 2.3, "0.75 eV": 0.88, "1 eV": 2.0, "1.25 eV": 5.0, "1.5 eV": 6.3, "2 eV": 9.2, "3 eV": 9.5, "5 eV": 9.3}, "colour_CIELAB": {"L*": 66, "a*": 0, "b*": 0, "C*": 0}, "sunlight_absorbed_by_an_opaque_piece_percent": 63, "daylight_through_a_10_nm_film_percent": 41, "width_of_hyperbolic_range_eV": 0.0, "absorption_of_a_small_sphere_in_water_um2_per_um3": {"400 to 700 nm": 12, "700 to 1350 nm": 6.7}, "mean_interband_ε2_from_800_to_2500_nm": 3.2}, "ground_state": {"method": "r²SCAN+rVV10", "program": "dft", "energy_above_hull_meV_per_atom": 38, "magnetic_order": "none"}, "notes_on_the_results": {"notes": ["The free electrons' plasma energy is 3.59 eV (3.5 along a, 3.6 along b and 3.6 along c). With the transitions between bands, the lowest plasmon lies at 0.94 eV, where the mean ε₁ rises through zero and ε₂, with the free electrons' part, is 3.1. With such a loss a zero counts only if its width is under a fifth of its energy, and this one's width is 0.17 eV, which depends on the assumed damping. By axis, the lowest plasmons are: 0.94 eV along a, none under 8 eV (a zero at 0.98 eV is too damped) along b and 0.92 eV along c.", "Up to 8 eV, the mean ε₂ of the transitions between bands has a local peak of 9.9 at 3.2 eV. It is already over 1 at 0.3 eV, the lowest energy that is looked at, so no onset is given. It is over 1 at the plasmon, so no clear window, in which it would stay under 1, opens there.", "Between 0.5 and 5 eV, a small sphere of it in water absorbs with its most prominent peak at 0.86 eV, where its cross-section for each volume is 29 μm² per μm³ and ε is −3.7 + 2.9i for the polarisation that absorbs most. By 5 eV that cross-section has risen further, to 45. The sphere's plasmon needs ε₁ near −3.5 and a small ε₂.", "From 5.22 eV to 5.71 eV, ε₁ is negative for one polarisation and positive for another. But to count as hyperbolic it has to be larger in size than ε₂ in both, and no such range is 0.05 eV wide. Within that stretch it comes nearest at 5.39 eV, where ε is −0.40 + 8.1i along a, 0.43 + 8.8i along b and 0.35 + 8.5i along c."]}, "run_times": {"this_property": ["r²SCAN+rVV10 single point with independent-particle optics (8 atoms, 250 k-points, 130 bands, k·p interpolation between the k-points): 98 s on 4 vCPUs (AMD EPYC)."]}}